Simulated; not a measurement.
{"formula": "Ag3RuO4", "space_group": "P-1", "property": "electric field gradients and quadrupole couplings", "method": {"name": "r²SCAN", "program": "dft", "known_error": "In our tests on 74 crystals, none a known magnet or with a U, 83 quadrupole couplings lay typically 10% from the measured ones, but small ones can be far off, and in four salts with nearly degenerate d orbitals Fe's Mössbauer splittings were mostly 1.6 to 3 times too large."}, "notes": ["The gradients are for atoms at rest. Vzz is the tensor's principal value of largest size. A coupling is the size of eQVzz/h, for the isotope's tabulated quadrupole moment Q (Stone, IAEA, INDC(NDS)-0833, 2021). A site's number counts its element's sites in the structure's order.", "The gradients are those of the magnetic state, whose order, uneven filling of the orbitals or slight distortion can give a site a gradient or an asymmetry that the structure's symmetry forbids. Where it makes a site's atoms differ, the largest is given. An NQR line leaves out the hyperfine field of that order, which would split it.", "The remaining notes are on the crystal's structure and ground state.", "r²SCAN can choose the wrong magnetic order, or give one to a crystal that really has none."], "caution": "Some of these results are doubtful; see the notes after them.", "structure": {"cell": {"a": 8.975, "b": 9.061, "c": 12.087, "alpha": 103.61, "beta": 108.19, "gamma": 104.89}, "sites": [["Ag", "1a", 0, 0, 0], ["Ag", "1e", 0.5, 0.5, 0], ["Ag", "1f", 0.5, 0, 0.5], ["Ag", "1g", 0, 0.5, 0.5], ["Ag", "2i", 0.0414, 0.0493, 0.7388], ["Ag", "2i", 0.0923, 0.2975, 0.2342], ["Ag", "2i", 0.1349, 0.3696, 0.0085], ["Ag", "2i", 0.1359, 0.882, 0.5109], ["Ag", "2i", 0.1501, 0.3992, 0.7527], ["Ag", "2i", 0.1875, 0.691, 0.2406], ["Ag", "2i", 0.2818, 0.7973, 0.7211], ["Ag", "2i", 0.2853, 0.0212, 0.2517], ["Ag", "2i", 0.4282, 0.4358, 0.22], ["Ag", "2i", 0.4379, 0.1452, 0.7349], ["Ru", "2i", 0.253, 0.2815, 0.5175], ["Ru", "2i", 0.2645, 0.7357, 0.9846], ["Ru", "2i", 0.3742, 0.0981, 0.9993], ["Ru", "2i", 0.3981, 0.6213, 0.4996], ["O", "2i", 0.0332, 0.2726, 0.4241], ["O", "2i", 0.08, 0.5655, 0.8577], ["O", "2i", 0.14, 0.7809, 0.0826], ["O", "2i", 0.1903, 0.6006, 0.3915], ["O", "2i", 0.2008, 0.8825, 0.8923], ["O", "2i", 0.2029, 0.0607, 0.4209], ["O", "2i", 0.2098, 0.225, 0.6461], ["O", "2i", 0.2693, 0.1533, 0.1068], ["O", "2i", 0.2792, 0.1943, 0.8921], ["O", "2i", 0.319, 0.5244, 0.6069], ["O", "2i", 0.3522, 0.612, 0.0793], ["O", "2i", 0.3581, 0.3785, 0.409], ["O", "2i", 0.4196, 0.719, 0.8953], ["O", "2i", 0.4448, 0.8331, 0.6018], ["O", "2i", 0.4707, 0.9484, 0.0912], ["O", "2i", 0.4938, 0.3153, 0.6096]], "relaxed_in": "r²SCAN", "starting_structure": "a calculated one from the Materials Project"}, "values": {"sites": {"Ag1": {"Vzz_1e21_V_per_m2": -11.3, "asymmetry": 0.62}, "Ag2": {"Vzz_1e21_V_per_m2": -11.8, "asymmetry": 0.67}, "Ag3": {"Vzz_1e21_V_per_m2": -11.4, "asymmetry": 0.69}, "Ag4": {"Vzz_1e21_V_per_m2": -9.83, "asymmetry": 0.81}, "Ag5": {"Vzz_1e21_V_per_m2": -12.8, "asymmetry": 0.29}, "Ag6": {"Vzz_1e21_V_per_m2": -6.04, "asymmetry": 0.49}, "Ag7": {"Vzz_1e21_V_per_m2": -10.8, "asymmetry": 0.45}, "Ag8": {"Vzz_1e21_V_per_m2": -12.2, "asymmetry": 0.32}, "Ag9": {"Vzz_1e21_V_per_m2": -17.0, "asymmetry": 0.02}, "Ag10": {"Vzz_1e21_V_per_m2": -12.2, "asymmetry": 0.31}, "Ag11": {"Vzz_1e21_V_per_m2": -6.39, "asymmetry": 0.93}, "Ag12": {"Vzz_1e21_V_per_m2": 8.63, "asymmetry": 0.49}, "Ag13": {"Vzz_1e21_V_per_m2": -5.69, "asymmetry": 0.94}, "Ag14": {"Vzz_1e21_V_per_m2": -5.88, "asymmetry": 0.32}, "Ru1": {"Vzz_1e21_V_per_m2": -3.16, "asymmetry": 0.5, "isotope": "101Ru", "quadrupole_coupling_size_MHz": 35.2, "highest_NQR_line_MHz": 10.1}, "Ru2": {"Vzz_1e21_V_per_m2": 2.38, "asymmetry": 0.66, "isotope": "101Ru", "quadrupole_coupling_size_MHz": 26.5, "highest_NQR_line_MHz": 7.42}, "Ru3": {"Vzz_1e21_V_per_m2": -3.01, "asymmetry": 0.34, "isotope": "101Ru", "quadrupole_coupling_size_MHz": 33.5, "highest_NQR_line_MHz": 9.83}, "Ru4": {"Vzz_1e21_V_per_m2": 3.63, "asymmetry": 0.93, "isotope": "101Ru", "quadrupole_coupling_size_MHz": 40.3, "highest_NQR_line_MHz": 10.8}, "O1": {"Vzz_1e21_V_per_m2": 4.59, "asymmetry": 0.26, "Vzz_axis": "at 20° to its shortest bond (to Ru)", "isotope": "17O", "quadrupole_coupling_size_MHz": 2.84, "highest_NQR_line_MHz": 0.842}, "O2": {"Vzz_1e21_V_per_m2": -5.72, "asymmetry": 0.83, "Vzz_axis": "at 90° to its shortest bond (to Ru)", "isotope": "17O", "quadrupole_coupling_size_MHz": 3.54, "highest_NQR_line_MHz": 0.964}, "O3": {"Vzz_1e21_V_per_m2": 4.15, "asymmetry": 0.99, "isotope": "17O", "quadrupole_coupling_size_MHz": 2.57, "highest_NQR_line_MHz": 0.68}, "O4": {"Vzz_1e21_V_per_m2": 5.06, "asymmetry": 0.9, "Vzz_axis": "at 19° to its shortest bond (to Ru)", "isotope": "17O", "quadrupole_coupling_size_MHz": 3.13, "highest_NQR_line_MHz": 0.842}, "O5": {"Vzz_1e21_V_per_m2": -3.93, "asymmetry": 0.5, "Vzz_axis": "at 90° to its shortest bond (to Ru)", "isotope": "17O", "quadrupole_coupling_size_MHz": 2.43, "highest_NQR_line_MHz": 0.698}, "O6": {"Vzz_1e21_V_per_m2": 4.61, "asymmetry": 1.0, "isotope": "17O", "quadrupole_coupling_size_MHz": 2.85, "highest_NQR_line_MHz": 0.755}, "O7": {"Vzz_1e21_V_per_m2": -5.61, "asymmetry": 0.81, "Vzz_axis": "at 90° to its shortest bond (to Ru)", "isotope": "17O", "quadrupole_coupling_size_MHz": 3.47, "highest_NQR_line_MHz": 0.948}, "O8": {"Vzz_1e21_V_per_m2": 4.21, "asymmetry": 0.89, "Vzz_axis": "towards a neighbouring Ru", "isotope": "17O", "quadrupole_coupling_size_MHz": 2.61, "highest_NQR_line_MHz": 0.702}, "O9": {"Vzz_1e21_V_per_m2": 5.34, "asymmetry": 0.71, "Vzz_axis": "at 17° to its shortest bond (to Ru)", "isotope": "17O", "quadrupole_coupling_size_MHz": 3.3, "highest_NQR_line_MHz": 0.917}, "O10": {"Vzz_1e21_V_per_m2": -4.13, "asymmetry": 0.71, "Vzz_axis": "at 89° to its shortest bond (to Ru)", "isotope": "17O", "quadrupole_coupling_size_MHz": 2.56, "highest_NQR_line_MHz": 0.709}, "O11": {"Vzz_1e21_V_per_m2": 5.17, "asymmetry": 0.24, "Vzz_axis": "at 21° to its shortest bond (to Ru)", "isotope": "17O", "quadrupole_coupling_size_MHz": 3.2, "highest_NQR_line_MHz": 0.949}, "O12": {"Vzz_1e21_V_per_m2": -0.55, "asymmetry": 0.2, "Vzz_axis": "at 48° to its shortest bond (to Ru)", "isotope": "17O", "quadrupole_coupling_size_MHz": 0.341, "highest_NQR_line_MHz": 0.102}, "O13": {"Vzz_1e21_V_per_m2": -4.05, "asymmetry": 0.87, "Vzz_axis": "at 87° to its shortest bond (to Ru)", "isotope": "17O", "quadrupole_coupling_size_MHz": 2.5, "highest_NQR_line_MHz": 0.677}, "O14": {"Vzz_1e21_V_per_m2": 4.63, "asymmetry": 0.83, "Vzz_axis": "towards a neighbouring Ru", "isotope": "17O", "quadrupole_coupling_size_MHz": 2.87, "highest_NQR_line_MHz": 0.779}, "O15": {"Vzz_1e21_V_per_m2": -0.6, "asymmetry": 0.11, "Vzz_axis": "at 41° to its shortest bond (to Ru)", "isotope": "17O", "quadrupole_coupling_size_MHz": 0.374, "highest_NQR_line_MHz": 0.112}, "O16": {"Vzz_1e21_V_per_m2": -3.27, "asymmetry": 0.62, "Vzz_axis": "at 86° to its shortest bond (to Ru)", "isotope": "17O", "quadrupole_coupling_size_MHz": 2.02, "highest_NQR_line_MHz": 0.57}}}, "ground_state": {"method": "r²SCAN", "program": "dft", "energy_above_hull_meV_per_atom": 23, "magnetic_order": "antiferromagnetic"}, "notes_on_the_results": {"notes": ["By Löwdin's projections, O2's p orbital along the axis of Vzz holds 1.74 electrons, and the two across it 1.60 each on average; O7's p orbital along the axis of Vzz holds 1.74 electrons, and the two across it 1.60 each on average; O9's p orbital along the axis of Vzz holds 1.52 electrons, and the two across it 1.68 each on average. These counts move charge from anions to cations, so they compare only between sites with like neighbours, and to about 0.03 electron. In our tests an imbalance of under 0.2 electron followed the gradient poorly.", "Where the asymmetry is near 1, Vzz's sign and axis say little.", "The remaining notes are on the crystal's structure and ground state.", "The crystal's relaxation began in space group C2/c with 64 atoms in the primitive cell, and didn't keep that symmetry.", "Another structure of this formula, a measured one (COD 2014613) in space group P4_122, lies 7 meV per atom below the crystal.", "Without a U, the gap in r²SCAN of a compound with moments on an open d shell can be several times too narrow.", "The ground state leaves out spin–orbit coupling, which is strong on Ru, and can change or remove the moments, and with them the order and any gap."]}, "run_times": {"this_property": ["r²SCAN single point with electric field gradients (128 atoms, 64 k-points, spin-polarised): 13 min on 32 vCPUs (AMD EPYC).", "r²SCAN single point (128 atoms, 64 k-points, spin-polarised): 22 min on 32 vCPUs (AMD EPYC).", "Together these used 18 vCPU-hours."]}}